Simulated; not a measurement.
{"formula": "Ba2AcIrO6", "space_group": "C2/m", "property": "orbital make-up of the electronic states", "method": {"name": "r²SCAN, with Löwdin's projections of the states", "program": "our DFT code", "known_error": "In our tests on 61 crystals, our DFT code and VASP agreed within 0.05 eV on a centre and 1 point on a share nine times in ten, but another choice of orbitals often changes a share by 10 to 60% of itself, and typically moves a centre by 0.1 eV, or by 0.3 for an early metal's d and 0.7 for a metal's p."}, "notes": ["Our DFT code projects the states on free atoms' orbitals, made orthogonal by Löwdin's method, and our own script averages over energy, so counts and shares are approximate.", "A shell's centre is the mean energy of the middle 80% of its filled states, over all its element's atoms, and its marks are the means around their 10% and 90% points. Its count includes its share of the bonds, so a formally empty shell has one too.", "What a shell has below the lowest energy that is counted, as in the 2s bands of N, O and F, is left out, so its count can be short.", "Energies are from the valence-band top, and states are counted down to −12 eV, or −17 for Ba 5p. A shell may have gaps between its marks, so its centre is a mean and needn't be a level. Weight in a distant band can pull a mark far out, and the centre too.", "The shares of the highest filled and the lowest empty state are means over any states that are degenerate with them. Those within 0.3 eV can differ, since a flatter band nearby can outweigh that state.", "The rest of the states lies in shells that aren't named, such as most elements' outer s, or in no orbital, as between the atoms. Most metals' empty p shells aren't projected on, so their neighbours' counts and shares take in part of that weight.", "The empty d shell of Ba is projected on for the shares, and not for the counts.", "The d shells of Ba and Ac are wide enough to take in part of the neighbours' states, so their weight in the filled states can be too high.", "The f shell of Ac is empty in the free atom, so its count is mixed in from other states, and its weight in the filled states depends much on the projection.", "These states are calculated without spin–orbit coupling, which would split Ba 5p and Ir 5d, and could mix or swap the make-up of the band edges.", "The remaining notes are on the crystal's structure and ground state.", "The ground state's two gaps alone don't show whether spin–orbit coupling has inverted the bands.", "The magnetic orders were compared without spin–orbit coupling, which is strong on Ir, and can change which is lowest.", "r²SCAN can choose the wrong magnetic order, or give one to a crystal that really has none."], "caution": "The crystal's structure or ground state is in some doubt; see the notes after the results.", "values": {"filled_shells": {"Ba 5p": {"electrons_per_atom": 5.8, "centre_eV": -12.59, "lower_mark_eV": -12.9, "upper_mark_eV": -12.1}, "Ac 6d": {"electrons_per_atom": 1.2, "centre_eV": -3.69, "lower_mark_eV": -6.3, "upper_mark_eV": -1.6}, "Ac 5f": {"electrons_per_atom": 0.6, "centre_eV": -3.08, "lower_mark_eV": -5.6, "upper_mark_eV": -1.3}, "Ir 5d": {"electrons_per_atom": 6.2, "centre_eV": -4.57, "lower_mark_eV": -6.6, "upper_mark_eV": -0.6}, "O 2p": {"electrons_per_atom": 4.9, "centre_eV": -3.39, "lower_mark_eV": -5.9, "upper_mark_eV": -1.8}}, "shares_within_0.3_eV_of_the_valence_band_top_percent": {"Ir 5d": 52, "O 2p": 39, "Ba 5d": 4, "Ac 5f": 2, "Ac 6d": 1, "the rest": 2}, "shares_within_0.3_eV_of_the_conduction_band_bottom_percent": {"Ir 5d": 57, "O 2p": 33, "Ba 5d": 4, "Ac 6d": 3, "Ac 5f": 2, "the rest": 2}, "shares_of_the_highest_filled_state_percent": {"Ir 5d": 52, "O 2p": 43, "Ba 5d": 3, "Ac 6d": 1, "the rest": 2}, "shares_of_the_lowest_empty_state_percent": {"Ir 5d": 59, "O 2p": 28, "Ba 5d": 6, "Ac 6d": 3, "Ac 5f": 2, "the rest": 3}}, "structure": {"cell": {"a": 10.481, "b": 6.118, "c": 6.236, "beta": 125.05}, "sites": [["Ba", "4i", 0.2438, 0, 0.7327], ["Ac", "2a", 0, 0, 0], ["Ir", "2d", 0, 0.5, 0.5], ["O", "4i", 0.2829, 0, 0.2147], ["O", "8j", 0.0394, 0.2694, 0.3163]], "relaxed_in": "r²SCAN", "starting_structure": "a guess, made by putting other elements into another crystal's structure, and relaxing or resizing it with learned potentials"}, "ground_state": {"method": "r²SCAN", "program": "our DFT code", "energy_above_hull_meV_per_atom": 4, "magnetic_order": "antiferromagnetic"}, "notes_on_the_results": {"notes": ["The highest energy at which Ba 5p holds most of the states is −12.25 eV, and the next band begins 5.00 eV above that.", "The remaining notes are on the crystal's structure and ground state.", "Without a U, the gap in r²SCAN of a compound with moments on an open d shell can be several times too narrow.", "By the formula's charges, its Ir has four 5d electrons, and in an octahedron spin–orbit coupling usually leaves such an ion with no moment (J = 0). So the real crystal may well have no moments on Ir, and no order of them. In our tests K₂OsBr₆ and Ba₂YIrO₆ kept their moments even with the coupling, though both are really non-magnetic (Warzanowski et al., doi:10.1103/PhysRevB.108.125120, 2023; and Hammerath et al., arXiv:1707.06027, 2017)."]}, "run_times": {"this_property": ["Our DFT code, r²SCAN single point with density of states, 2 runs (20 atoms, 100 k-points, 567-point k-mesh for the density of states, spin-polarised): 40 to 81 s each on 16 vCPUs.", "Of these, the runs added for the analysis of the shells (methods run: r²SCAN) used 22 vCPU-minutes.", "Of these, the runs added for the analysis of the band edges (methods run: r²SCAN) used 11 vCPU-minutes.", "A calculation may also rest on runs that weren't added for it."]}}